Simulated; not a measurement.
{"formula": "Ca3TaO6", "space_group": "C2/m", "property": "band gap", "method": {"name": "HSE06, without phonons or spin–orbit coupling", "program": "The DFT code, with its own PAW data", "known_error": "We have no test on such magnets, and in our tests on 44 magnetic insulators of 3d metals HSE06 missed the measured gap by 0.7 eV on average."}, "notes": ["HSE06 with spin–orbit coupling isn't set up here for magnets.", "Spin–orbit coupling, which is left out, may change this gap.", "The remaining notes are on the crystal's structure and ground state.", "Without a U, r²SCAN can turn an insulating oxide or halide with moments into a metal.", "r²SCAN can give a metal moments that are too large, or that the real one lacks, and can choose the wrong order."], "structure": {"cell": {"a": 9.939, "b": 5.806, "c": 5.674, "beta": 123.5}, "sites": [["Ca", "2a", 0, 0, 0], ["Ca", "4i", 0.2475, 0, 0.7039], ["Ta", "2d", 0, 0.5, 0.5], ["O", "4i", 0.2776, 0, 0.1375], ["O", "8j", 0.0756, 0.2638, 0.3489]], "relaxed_in": "r²SCAN", "starting_structure": "a calculated one from the Alexandria database"}, "values": {"band_gap_eV": 0.13, "gap_type": null, "least_direct_gap_eV": null, "band_gap_with_spin_orbit_eV": null, "sizes_of_the_largest_moments_within_atomic_spheres_μB": {"O": 0.5}}, "ground_state": {"method": "r²SCAN", "program": "dft", "energy_above_hull_meV_per_atom": 123, "band_gap_eV": 0.0, "band_gap_with_spin_orbit_eV": 0.0, "magnetic_order": "ferromagnetic"}, "notes_on_the_results": {"notes": ["By itself the majority spin has a gap of 6.10 eV, and the minority spin one of 0.13.", "The band edges were sought over the whole zone, but the least direct gap wasn't.", "HSE06's state is the lowest that the DFT code found in a search among other orbitals, spin states and valences, in the ground state's cell and magnetic order.", "It lies 0.2 meV per atom below the state that HSE06 reaches without a search, which over the whole zone has no gap, or one under 0.05 eV.", "So the result hangs on a very small difference in energy.", "Atoms of O whose moments are alike in size in r²SCAN, at about 0.32 μB, have from 0.27 to 0.50 μB in it.", "Its electrons have less symmetry than the structure, which wasn't relaxed in that state.", "A distortion would probably widen the gap.", "The search can miss a lower state, and doesn't try orders of the charges or orbitals that need a larger cell.", "The gap is from a k-mesh of 125 points, and is 6% narrower on one of 343."]}, "run_times": {"this_property": ["HSE06 single point (10 atoms, 5×5×5 k-mesh, spin-polarised): 37 s on 16 vCPUs (Intel Xeon).", "HSE06 search for a lower state of the electrons (10 atoms, 5×5×5 k-mesh, spin-polarised): 7.5 min on 16 vCPUs (Intel Xeon).", "HSE06 single point with a search for the band edges (10 atoms, 5×5×5 k-mesh, spin-polarised): 46 s on 16 vCPUs (Intel Xeon).", "HSE06 single point with a search for the band edges, on a denser k-mesh (10 atoms, 7×7×7 k-mesh, spin-polarised): 2.3 min on 16 vCPUs (Intel Xeon).", "HSE06 single point, repeated for the band edges of the state without a search (10 atoms, 5×5×5 k-mesh, spin-polarised): 78 s on 16 vCPUs (Intel Xeon).", "HSE06 single point for the band edges of the state without a search (10 atoms, 5×5×5 k-mesh, spin-polarised): 54 s on 16 vCPUs (Intel Xeon).", "Together these used 3.6 vCPU-hours."]}}